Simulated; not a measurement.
{"formula": "CsNi2F6", "space_group": "Fd-3m", "property": "surface energy and work function", "of": {"face": "(1 1 0)", "terminations": ["half a plane of F, with Ni at 0.41 Å beneath it as cut", "half a plane of F, with CsNiF2 at 1.38 Å beneath it as cut"]}, "method": {"name": "r²SCAN on a slab", "program": "dft", "known_error": "In our r²SCAN tests on four faces of Fe and Ni, work functions were 0.25 to 1.0 eV too low, and Fe's mean surface energy matched measurement; other magnets' are untested."}, "notes": ["The slab was started in the crystal's magnetic order, and no other was tried at the face.", "The surface stress is rough: in our test on one face of a metal, it went from 0.8 to 1.9 N/m with the mesh and the thickness.", "The moments are sizes, for each element's outermost atoms, however deep those lie. Each is within a sphere whose radius is about 0.4 of its atom's shortest bond, so a change in that bond at the face changes the value by that alone.", "The cut leaves half of one plane on each side, and a face that ends in a whole plane can have very different values.", "The cut breaks 24.9 Cs–F (3.10 to 3.62 Å) and 8.3 Ni–F (1.92 Å) bonds per nm², for the two new faces together.", "The slab's two sides differ, so its energy and stress are their means, and any pair of numbers is in the order of the terminations.", "The slab's atoms weren't shaken in DFT, so any distortion that orders the orbitals at the face may have been missed. In our tests with a U on six faces whose ions have a choice of orbitals, shaking lowered two surface energies, by 12 and 23%.", "The slab is bare and stoichiometric. A learned potential (PET-OMat) chose its cut and starting positions, from which r²SCAN relaxed it, with its middle held. A reconstruction may have been missed, and no other thickness was tried.", "The remaining notes are on the crystal's structure and ground state.", "Without a U, r²SCAN can turn an insulating oxide or halide with moments into a metal.", "r²SCAN can give a metal moments that are too large, or that the real one lacks, and can choose the wrong order."], "caution": "Some of these results are doubtful; see the notes after them.", "values": {"mean_surface_energy_J_per_m2": 0.75, "work_function_eV": [6.66, 6.61], "mean_tensile_surface_stress_averaged_over_directions_N_per_m": 0.2, "outer_atoms_move_out_from_slab_middle_A": [{"F": -0.02}, {"F": -0.02}], "moment_within_spheres_of_topmost_atoms_μB": [{"Ni": {"least": 0.87, "greatest": 1.58}}, {"Ni": 1.21}], "their_moment_within_spheres_in_the_crystal_μB": [{"Ni": 1.34}, {"Ni": 1.35}]}, "structure": {"origin_choice": 2, "cell": {"a": 10.114}, "sites": [["Cs", "8a", 0.125, 0.125, 0.125], ["Ni", "16d", 0.5, 0.5, 0.5], ["F", "48f", 0.4319, 0.125, 0.125]], "relaxed_in": "r²SCAN", "starting_structure": "a calculated one from the Materials Project", "slab": {"atoms": 54, "thickness_A": 10.7, "surface_cell": {"a": 7.15, "b": 10.12, "gamma": 90.0}}}, "ground_state": {"method": "r²SCAN", "program": "dft", "energy_above_hull_meV_per_atom": 0, "magnetic_order": "ferromagnetic"}, "notes_on_the_results": {"notes": ["In r²SCAN+U (U = 2.4 eV on Ni) the crystal is a metal. Here it's relaxed and cut without the U, which our slabs keep only for closed shells, or for magnets with a clear gap. The slab's d or f electrons may still have settled in other orbitals than the crystal's, which isn't checked directly.", "Another cut of this face gives 0.72 J/m², as the mean of its two sides.", "The remaining notes are on the crystal's structure and ground state.", "The crystal's relaxation began in space group Imma with 18 atoms in the primitive cell, and ended within 0.03 Å of the higher symmetry of space group Fd-3m."]}, "run_times": {"this_property": ["The learned potential PET-OMat, first guess at the structure, which DFT may not use (18 atoms): 11 s on 4 vCPUs (AMD EPYC).", "The learned potential PET-OMat, screening and relaxations of candidate slabs, 3 runs (at most 96 atoms): from 84 s (1 face) to 3.6 min (7 faces) on 16 vCPUs (AMD EPYC), summing to 6.6 min.", "r²SCAN relaxation in a fixed cell, 5 runs (spin-polarised, cell with vacuum): from 1.9 min (36 atoms, 36 k-points, 6 steps) to 4.2 min (54 atoms, 24 k-points, 7 steps) on 16 vCPUs (AMD EPYC), summing to 16 min.", "r²SCAN single point, 8 runs (spin-polarised): from 98 s (18 atoms, 768 k-points) to 5.0 min (54 atoms, 48 k-points, cell with vacuum) on 16 vCPUs (AMD EPYC), summing to 23 min.", "Together these used 12 vCPU-hours.", "These runs were for 5 cuts of its faces together."]}}